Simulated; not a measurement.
{"formula": "YTaSi", "space_group": "I4/mmm", "property": "Bader charges", "method": {"name": "r²SCAN, with Bader's analysis of the density", "program": "our DFT code", "known_error": "In our tests on over 100 crystals, our DFT code's and VASP's mean charges of an element differed by 0.01 e in the median, and by about 0.3 e at most, in perchlorates, where our DFT code's match a calculation with all the electrons."}, "notes": ["A Bader charge is not an oxidation state: in a salt it's usually smaller, and in an alloy it also counts how the atoms share the space.", "Our own script averages the atoms' charges, and gives any maximum of the density on a bond between two like atoms of a non-metal or metalloid to those atoms.", "Electrons between the atoms, as in an electride, count as an atom's unless the density has a maximum there.", "The values leave out spin–orbit coupling.", "The remaining notes are on the crystal's structure and ground state.", "r²SCAN can give a metal moments that are too large, or that the real one lacks, and can choose the wrong order."], "values": {"mean_charges_e": {"Y": 1.52, "Ta": 0.38, "Si": -1.9}, "mean_basin_volumes_Å3": {"Y": 17.0, "Ta": 18.1, "Si": 27.0}}, "structure": {"cell": {"a": 3.982, "c": 15.672}, "sites": [["Y", "4e", 0, 0, 0.1756], ["Ta", "4c", 0, 0.5, 0], ["Si", "4e", 0, 0, 0.38]], "relaxed_in": "r²SCAN", "starting_structure": "a calculated one from the Alexandria database"}, "ground_state": {"method": "r²SCAN", "program": "our DFT code", "energy_above_hull_meV_per_atom": 40, "magnetic_order": "antiferromagnetic"}, "notes_on_the_results": {"notes": ["The remaining notes are on the crystal's structure and ground state.", "The crystal lies 40 meV per atom above another structure of this formula, one from OQMD in space group P4/nmm."]}, "run_times": {"this_property": ["Our DFT code, r²SCAN single point with Bader charges (12 atoms, 392 k-points, spin-polarised): 22 s on 16 vCPUs (AMD EPYC)."]}}